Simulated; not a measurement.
{"formula": "Ti4WCo3", "space_group": "P4/mmm", "property": "optical response and colour of a metal", "method": {"name": "r²SCAN", "program": "dft", "known_error": "In our tests on 21 metals, its reflectance near 633 nm missed the measured one by 4 percentage points in the median, but by 19 to 28 in copper, TiN and AuAl₂, and in an earlier test by 38 in VN."}, "notes": ["The spectrum is that of independent particles, without local fields or spin–orbit coupling. The free electrons' damping isn't calculated, but taken as 0.1 eV. The transitions between bands are smeared by 0.1 eV, and their lifetimes, which would smooth peaks and dips, are left out.", "A reflectance is a flat surface's at normal incidence, and the colour is that of its mirror reflection in daylight. They and ε are means over polarisations. The film is free-standing and has that mean ε, and the sunlight is AM1.5G. The sphere is far smaller than the wavelength, and a value for a range is a mean over photon energy. The dip is the lowest clear local minimum from 390 to 750 nm, and its place is only rough.", "These are the figures of the magnetic order that is given, and can change much with that order. The plasma energy and colour can be far off if the moments are false.", "The lowest plasmon is taken as the first energy at which ε₁ rises through zero with an ε₂ under 2, or under 5 if that zero is sharp. The strongest peak of energy loss can lie far higher. Over 8 eV ε₁ often grazes zero, so the plasmon can be many eV wide, and another zero could have counted. Its energy hasn't been tested against measurement.", "The remaining notes are on the crystal's structure and ground state.", "r²SCAN puts the magnetic metals Cr, Fe and Co too low in energy beside many of their compounds, so one that has been made can seem unstable, most of all where that element is among its competing phases.", "r²SCAN can give a metal moments that are too large, or that the real one lacks, and can choose the wrong order."], "structure": {"cell": {"a": 3.031, "c": 12.234}, "sites": [["Ti", "2g", 0, 0, 0.134], ["Ti", "2g", 0, 0, 0.3785], ["W", "1c", 0.5, 0.5, 0], ["Co", "1d", 0.5, 0.5, 0.5], ["Co", "2h", 0.5, 0.5, 0.2598]], "relaxed_in": "r²SCAN", "starting_structure": "a calculated one from the Alexandria database"}, "values": {"unscreened_plasma_energy_of_free_electrons_eV": 4.16, "least_unscreened_plasma_energy_over_polarisations_eV": 3.16, "polarisation_of_plasmon_and_onset": "across c", "lowest_plasmon_eV": 14.91, "interband_onset_eV": null, "reflectance_percent": {"450 nm": 54, "550 nm": 51, "633 nm": 51, "650 nm": 51}, "permittivity_at_633_nm": {"ε1": 7.3, "ε2": 21}, "dip_in_reflectance": {"wavelength_nm": 600, "reflectance_percent": 51}, "interband_ε2": {"0.5 eV": 58, "0.75 eV": 41, "1 eV": 29, "1.25 eV": 26, "1.5 eV": 24, "2 eV": 21, "3 eV": 23, "5 eV": 11}, "colour_CIELAB": {"L*": 77, "a*": 0, "b*": -3, "C*": 3}, "sunlight_absorbed_by_an_opaque_piece_percent": 43, "daylight_through_a_10_nm_film_percent": 19, "width_of_hyperbolic_range_eV": 0.0, "absorption_of_a_small_sphere_in_water_um2_per_um3": {"400 to 700 nm": 9.7, "700 to 1350 nm": 5.2}, "mean_interband_ε2_from_800_to_2500_nm": 34}, "ground_state": {"method": "r²SCAN", "program": "dft", "energy_above_hull_meV_per_atom": 48, "magnetic_order": "ferromagnetic"}, "notes_on_the_results": {"notes": ["The free electrons' plasma energy is 4.16 eV (4.6 across c and 3.2 along c). The plasmon is given for light polarised across c, where the crystal conducts best. That polarisation's ε₁ first rises through zero at 1.21 eV, but with an ε₂ of 29 that is too damped to count as a plasmon. The lowest zero that is sharp, or has little loss, is the plasmon at 14.91 eV.", "For light polarised across c, the ε₂ of the transitions between bands is already over 1 at 0.3 eV, the lowest energy that is looked at, so no onset is given. A clear window, in which it stays under 1 just above the plasmon, is looked for only where the plasmon lies under 5 eV.", "The absorption of a small sphere of it in water has no strong, clear peak between 0.5 and 5 eV, but rises to 48 μm² per μm³ by 5 eV. The sphere's plasmon needs ε₁ near −3.5 and a small ε₂.", "From 1.40 eV to 1.56 eV, ε₁ is negative for one polarisation and positive for another, and that is the widest of several such stretches. But to count as hyperbolic it has to be larger in size than ε₂ in both, and no such range is 0.05 eV wide. Within that stretch it comes nearest at 1.48 eV, where ε is −1.4 + 26i across c and 10 + 24i along c."]}, "run_times": {"this_property": ["r²SCAN single point with independent-particle optics (8 atoms, 784 k-points, 136 bands, k·p interpolation between the k-points, spin-polarised): 2.5 min on 4 vCPUs (AMD EPYC)."]}}